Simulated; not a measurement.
{"series": "Permittivity and gap: a (101) superlattice of rutile TiO₂ and HfO₂, stress-free", "what_changes": "the number of planes of each", "about": "These values are gathered from the members' own records, and the series may have further members that aren't given here. A pair of members is compared in the methods that have both. The methods disagree on it if two put it in opposite orders, each by more than any stated margin, and it's otherwise too close to tell if one is within that margin. Signs are counted likewise. A percentage is null where the mean size is within the margin. Agreement between methods doesn't show that they're right.", "quantities": [{"quantity": "1000 over the mean static permittivity", "methods_and_checks": [{"for": ["TiO₂ alone"], "about": "DFT in VASP at 0 K, in small ordered cells, from structures that the learned potential PET-MAD proposed. Each functional has its own relaxations. A ferroelectric cell's permittivity is that of one frozen domain. So a dopant or strain that makes it more polar can lower it here, and yet raise it at room temperature, by bringing the Curie point nearer. No such permittivity has a check against measurements. Of the checks against measurements that bear on such cells, r²SCAN+rVV10 passed 1 and missed 2, as the members' records say. Undoped rutile TiO₂ is much too soft here. Its permittivity in r²SCAN+rVV10 is about 270 along a and 440 along c, against a measured 90 and 167 at room temperature, and 115 and 251 at 4 K (Samara and Peercy). So it probably turns polar too readily with strain or dopants. In PBEsol even the stress-free crystal distorts, by its vibration at (½, ½, ¼), which the real one doesn't."}, {"for": ["3 and 1", "2 and 1", "1 and 1", "2 and 2", "1 and 3"], "about": "DFT in VASP at 0 K, in small ordered cells, from structures that the learned potential PET-MAD proposed. Each functional has its own relaxations. A ferroelectric cell's permittivity is that of one frozen domain. So a dopant or strain that makes it more polar can lower it here, and yet raise it at room temperature, by bringing the Curie point nearer. No such permittivity has a check against measurements. Of the checks against measurements that bear on such cells, r²SCAN+rVV10 passed 1 and missed 2, as the members' records say. None was of a superlattice. Undoped rutile TiO₂ is much too soft here. Its permittivity in r²SCAN+rVV10 is about 270 along a and 440 along c, against a measured 90 and 167 at room temperature, and 115 and 251 at 4 K (Samara and Peercy). So it probably turns polar too readily with strain or dopants. In PBEsol even the stress-free crystal distorts, by its vibration at (½, ½, ¼), which the real one doesn't."}], "members": [{"member": "TiO₂ alone", "note": "Its own record lists a doubt.", "r²SCAN+rVV10": 3.1, "PBEsol": 2.1, "LDA": 4.1}, {"member": "3 and 1", "note": "By formal charges, its ions' shifts give a polarisation in µC/cm² of 0 in r²SCAN+rVV10, 12.3 in PBEsol and 0 in the LDA. Its own record lists a doubt.", "r²SCAN+rVV10": 3.5, "PBEsol": 6.9, "LDA": 4.8}, {"member": "2 and 1", "note": "Its own record lists a doubt.", "r²SCAN+rVV10": 6.0, "PBEsol": 5.2, "LDA": 6.2}, {"member": "1 and 1", "note": "By formal charges, its ions' shifts give a polarisation in µC/cm² of 14.4 in r²SCAN+rVV10, 15.9 in PBEsol and 13 in the LDA. Its own record lists a doubt.", "r²SCAN+rVV10": 22.3, "PBEsol": 23.1, "LDA": 19.4}, {"member": "2 and 2", "r²SCAN+rVV10": 19.2, "LDA": 9.1}, {"member": "1 and 3", "note": "By formal charges, its ions' shifts give a polarisation in µC/cm² of 8.2 in r²SCAN+rVV10, 8.8 in PBEsol and 7.5 in the LDA. Its own record lists a doubt.", "r²SCAN+rVV10": 31.0, "PBEsol": 30.2, "LDA": 28.3}], "agreement": {"margin": 0.4, "all methods": {"on_each_member's_sign": {"agree": 6, "disagree": 0}, "on_each_pair's_order": {"agree": 13, "disagree": 1, "too_close_to_tell": 1}}, "LDA against r²SCAN+rVV10": {"on_each_member's_sign": {"agree": 6, "disagree": 0}, "on_each_pair's_order": {"agree": 14, "disagree": 0, "too_close_to_tell": 1}, "mean_difference": -2.2, "mean_absolute_difference_as_percent_of_the_mean_size": 21.4, "mean_absolute_difference_in_changes_between_members_as_percent_of_their_mean_size": 34.2}, "PBEsol against r²SCAN+rVV10": {"on_each_member's_sign": {"agree": 5, "disagree": 0}, "on_each_pair's_order": {"agree": 8, "disagree": 1, "too_close_to_tell": 1}, "mean_difference": 0.32, "mean_absolute_difference_as_percent_of_the_mean_size": 10.3, "mean_absolute_difference_in_changes_between_members_as_percent_of_their_mean_size": 13.9}}}, {"quantity": "the gap, in eV", "methods_and_checks": [{"for": ["TiO₂ alone"], "about": "DFT in VASP at 0 K, in small ordered cells, from structures that the learned potential PET-MAD proposed. Each functional has its own relaxations, but for the hybrids and any G₀W₀, which are on the r²SCAN+rVV10 structures. Of the checks against measurements that bear on such cells, HSE06 passed 1 and missed none, as the members' records say."}, {"for": ["3 and 1", "2 and 1", "1 and 1", "2 and 2", "1 and 3"], "about": "DFT in VASP at 0 K, in small ordered cells, from structures that the learned potential PET-MAD proposed. Each functional has its own relaxations, but for the hybrids and any G₀W₀, which are on the r²SCAN+rVV10 structures. Of the checks against measurements that bear on such cells, HSE06 passed 1 and missed none, as the members' records say. None was of a superlattice."}], "members": [{"member": "TiO₂ alone", "note": "Its own record lists a doubt.", "r²SCAN+rVV10": 2.21, "PBEsol": 1.87, "LDA": 1.84, "HSE06": 3.4, "dielectric-dependent hybrid": 3.0, "G₀W₀": 3.56}, {"member": "3 and 1", "note": "Its own record lists a doubt.", "r²SCAN+rVV10": 2.39, "PBEsol": 2.1, "LDA": 2.0, "HSE06": 3.58, "dielectric-dependent hybrid": 3.34}, {"member": "2 and 1", "note": "Its own record lists a doubt.", "r²SCAN+rVV10": 2.5, "PBEsol": 2.17, "LDA": 2.09, "HSE06": 3.71, "dielectric-dependent hybrid": 3.53}, {"member": "1 and 1", "note": "Its own record lists a doubt.", "r²SCAN+rVV10": 2.87, "PBEsol": 2.54, "LDA": 2.42, "HSE06": 4.1, "dielectric-dependent hybrid": 4.08}, {"member": "2 and 2", "r²SCAN+rVV10": 2.68, "PBEsol": 2.46, "LDA": 2.17, "HSE06": 3.89, "dielectric-dependent hybrid": 3.88}, {"member": "1 and 3", "note": "Its own record lists a doubt.", "r²SCAN+rVV10": 3.02, "PBEsol": 2.71, "LDA": 2.57, "HSE06": 4.26, "dielectric-dependent hybrid": 4.44}], "agreement": {"margin": 0.02, "all methods": {"on_each_member's_sign": {"agree": 6, "disagree": 0}, "on_each_pair's_order": {"agree": 15, "disagree": 0}}, "PBEsol against r²SCAN+rVV10": {"on_each_member's_sign": {"agree": 6, "disagree": 0}, "on_each_pair's_order": {"agree": 15, "disagree": 0}, "mean_difference": -0.303, "mean_absolute_difference_as_percent_of_the_mean_size": 11.6, "mean_absolute_difference_in_changes_between_members_as_percent_of_their_mean_size": 13.1}, "LDA against r²SCAN+rVV10": {"on_each_member's_sign": {"agree": 6, "disagree": 0}, "on_each_pair's_order": {"agree": 15, "disagree": 0}, "mean_difference": -0.43, "mean_absolute_difference_as_percent_of_the_mean_size": 16.5, "mean_absolute_difference_in_changes_between_members_as_percent_of_their_mean_size": 16.2}, "HSE06 against r²SCAN+rVV10": {"on_each_member's_sign": {"agree": 6, "disagree": 0}, "on_each_pair's_order": {"agree": 15, "disagree": 0}, "mean_difference": 1.21, "mean_absolute_difference_as_percent_of_the_mean_size": 46.4, "mean_absolute_difference_in_changes_between_members_as_percent_of_their_mean_size": 6.5}, "dielectric-dependent hybrid against r²SCAN+rVV10": {"on_each_member's_sign": {"agree": 6, "disagree": 0}, "on_each_pair's_order": {"agree": 15, "disagree": 0}, "mean_difference": 1.1, "mean_absolute_difference_as_percent_of_the_mean_size": 42.1, "mean_absolute_difference_in_changes_between_members_as_percent_of_their_mean_size": 72.3}}}, {"quantity": "1000 over the static permittivity normal to the layers", "methods_and_checks": ["DFT in VASP at 0 K, in small ordered cells, from structures that the learned potential PET-MAD proposed. Each functional has its own relaxations. A ferroelectric cell's permittivity is that of one frozen domain. So a dopant or strain that makes it more polar can lower it here, and yet raise it at room temperature, by bringing the Curie point nearer. No such permittivity has a check against measurements. Of the checks against measurements that bear on such cells, r²SCAN+rVV10 passed 1 and missed 2, as the members' records say. None was of a superlattice. Undoped rutile TiO₂ is much too soft here. Its permittivity in r²SCAN+rVV10 is about 270 along a and 440 along c, against a measured 90 and 167 at room temperature, and 115 and 251 at 4 K (Samara and Peercy). So it probably turns polar too readily with strain or dopants. In PBEsol even the stress-free crystal distorts, by its vibration at (½, ½, ¼), which the real one doesn't."], "members": [{"member": "3 and 1", "note": "By formal charges, its ions' shifts give a polarisation in µC/cm² of 0 in r²SCAN+rVV10, 12.3 in PBEsol and 0 in the LDA. Its own record lists a doubt.", "r²SCAN+rVV10": 10.1, "PBEsol": 8.8, "LDA": 9.6}, {"member": "2 and 1", "note": "Its own record lists a doubt.", "r²SCAN+rVV10": 13.0, "PBEsol": 11.0, "LDA": 12.2}, {"member": "1 and 1", "note": "By formal charges, its ions' shifts give a polarisation in µC/cm² of 14.4 in r²SCAN+rVV10, 15.9 in PBEsol and 13 in the LDA. Its own record lists a doubt.", "r²SCAN+rVV10": 21.1, "PBEsol": 19.3, "LDA": 19.9}, {"member": "2 and 2", "r²SCAN+rVV10": 20.6, "LDA": 19.0}, {"member": "1 and 3", "note": "By formal charges, its ions' shifts give a polarisation in µC/cm² of 8.2 in r²SCAN+rVV10, 8.8 in PBEsol and 7.5 in the LDA. Its own record lists a doubt.", "r²SCAN+rVV10": 30.2, "PBEsol": 27.7, "LDA": 29.1}], "agreement": {"margin": 0.4, "all methods": {"on_each_member's_sign": {"agree": 5, "disagree": 0}, "on_each_pair's_order": {"agree": 10, "disagree": 0}}, "LDA against r²SCAN+rVV10": {"on_each_member's_sign": {"agree": 5, "disagree": 0}, "on_each_pair's_order": {"agree": 10, "disagree": 0}, "mean_difference": -1.04, "mean_absolute_difference_as_percent_of_the_mean_size": 5.5, "mean_absolute_difference_in_changes_between_members_as_percent_of_their_mean_size": 5.4}, "PBEsol against r²SCAN+rVV10": {"on_each_member's_sign": {"agree": 4, "disagree": 0}, "on_each_pair's_order": {"agree": 6, "disagree": 0}, "mean_difference": -1.9, "mean_absolute_difference_as_percent_of_the_mean_size": 10.2, "mean_absolute_difference_in_changes_between_members_as_percent_of_their_mean_size": 5.6}}}, {"quantity": "the permittivity between fields of ±1 MV/cm normal to the layers", "methods_and_checks": ["DFT in VASP at 0 K, in small ordered cells, from structures that the learned potential PET-MAD proposed. Each functional has its own relaxations. Of the checks against measurements that bear on such cells, r²SCAN+rVV10 passed none and missed 1, as the members' records say. None was of a superlattice."], "members": [{"member": "3 and 1", "note": "Its own record lists a doubt.", "r²SCAN+rVV10": 98.5, "PBEsol": 121.0, "LDA": 103.0}, {"member": "2 and 1", "note": "Its own record lists a doubt.", "r²SCAN+rVV10": 77.1, "PBEsol": 91.5, "LDA": 81.1}, {"member": "1 and 1", "note": "Its own record lists a doubt.", "r²SCAN+rVV10": 47.3, "PBEsol": 51.6, "LDA": 50.1}, {"member": "2 and 2", "r²SCAN+rVV10": 48.2, "LDA": 52.6}, {"member": "1 and 3", "note": "Its own record lists a doubt.", "r²SCAN+rVV10": 33.0, "PBEsol": 36.0, "LDA": 34.4}], "agreement": {"margin": 3.0, "all methods": {"on_each_member's_sign": {"agree": 5, "disagree": 0}, "on_each_pair's_order": {"agree": 9, "disagree": 0, "too_close_to_tell": 1}}, "LDA against r²SCAN+rVV10": {"on_each_member's_sign": {"agree": 5, "disagree": 0}, "on_each_pair's_order": {"agree": 9, "disagree": 0, "too_close_to_tell": 1}, "mean_difference": 3.42, "mean_absolute_difference_as_percent_of_the_mean_size": 5.6, "mean_absolute_difference_in_changes_between_members_as_percent_of_their_mean_size": 4.9}, "PBEsol against r²SCAN+rVV10": {"on_each_member's_sign": {"agree": 4, "disagree": 0}, "on_each_pair's_order": {"agree": 6, "disagree": 0}, "mean_difference": 11.1, "mean_absolute_difference_as_percent_of_the_mean_size": 17.3, "mean_absolute_difference_in_changes_between_members_as_percent_of_their_mean_size": 30.3}}}]}